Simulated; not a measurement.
{"formula": "Mo3Ni", "space_group": "Cmmm", "property": "relaxed structure and formation energy", "method": {"name": "r²SCAN", "program": "dft", "known_error": "On alloys and other crystals with few anions or none in our tests, it missed measured formation enthalpies by 0.05 eV per atom and volumes by 1.5% on average. Its competing phases and elements may have used any of our builds. Put on one zero, their energies agreed within 0.13 meV per atom in nine of ten, but about one magnetic run in fifty ended in another state."}, "notes": ["A learned potential took the relaxation's first steps, and DFT finished it. No distortion of lower symmetry was looked for, except any that an order of spins or orbitals brings, so the crystal may be unstable against one.", "The hull is built from a list of measured and predicted phases of these elements, in the same method. Most of those were relaxed by a learned potential and then loosely by DFT, which in a few left the potential's cell as it was.", "In our tests the cohesive energies of 22 transition metals missed by 0.4 eV per atom on average, and a compound carries its elements' errors in proportion.", "The states at the Fermi level are averaged over about 0.1 eV.", "A label such as Mo1 counts that element's sites, in the structure's order.", "The formation energy is relative to bcc Mo and ferromagnetic fcc Ni.", "Our list of phases has no other structure of this formula, so none was compared."], "caution": "Some of these results are doubtful; see the notes after them.", "values": {"formation_energy_eV_per_atom": 0.068, "energy_above_hull_meV_per_atom": 86, "cohesive_energy_eV_per_atom": 5.32, "band_gap_eV": 0.0, "states_at_fermi_level_per_eV_per_atom": 0.84, "unenhanced_sommerfeld_coefficient_mJ_per_K2_per_mol_of_atoms": 1.98, "density_g_per_cm3": 10.02, "volume_Å3_per_atom": 14.35, "magnetic_order": "ferromagnetic", "kind_of_order_is_decided_in_this_method": false, "net_moment_μB_per_formula_unit": 0.08, "dimensions_of_bonding": 3, "is_polar": false, "nearest_neighbours_Å": {"Mo–Ni": 2.54, "Mo–Mo": 2.66}, "neighbours": {"Mo1": "14 Mo at 2.66 to 3.23 Å", "Mo2": "4 Ni (2 at 2.54 and 2 at 2.88 Å) and 10 Mo at 2.66 to 3.23 Å", "Ni": "8 Mo (4 at 2.54 and 4 at 2.88 Å) and 4 Ni at 2.66 Å"}, "lowest_mixture_of_other_formulas": [{"formula": "Mo", "share_of_atoms": 0.667}, {"formula": "MoNi3", "space_group": "Pmmn", "share_of_atoms": 0.333, "formation_energy_eV_per_atom": -0.054, "structure_is_from": "the Materials Project"}], "energy_above_that_mixture_meV_per_atom": 86}, "structure": {"cell": {"a": 3.229, "b": 4.221, "c": 8.424}, "sites": [["Mo", "2a", 0, 0, 0], ["Mo", "4l", 0, 0.5, 0.2677], ["Ni", "2d", 0, 0, 0.5]], "relaxed_in": "r²SCAN", "before_relaxation": {"source": "a calculated one from the Alexandria database", "space_group": "Cmmm", "cell": {"a": 3.243, "b": 4.265, "c": 8.504}, "sites": [["Mo", "2a", 0, 0, 0], ["Mo", "4l", 0, 0.5, 0.266], ["Ni", "2d", 0, 0, 0.5]]}}, "notes_on_the_results": {"notes": ["The magnetic order is undecided, since the lowest states are too close to rank with confidence. DFT often gives a metal weak moments that the real one lacks, so this one's may not be real."]}, "run_times": {"relaxation_and_ground_state": ["The learned potential PET-OMat, first guess at the structure, which DFT may not use (4 atoms): 9 s on 4 vCPUs (Intel Xeon).", "r²SCAN single point, 8 runs: from 9 s (4 atoms, 216 k-points, spin-polarised) to 29 s (8 atoms, 288 k-points, spin-polarised, light settings) on 4 vCPUs (Intel Xeon), summing to 2.0 min.", "r²SCAN relaxation, 5 runs (4 atoms, 6 steps): from 6 s (768 k-points, spin-polarised) to 66 s (3,528 k-points, spin-polarised) on 16 vCPUs, summing to 2.9 min.", "r²SCAN single point with band energies (4 atoms, 3,528 k-points, bands at 627 k-points, spin-polarised): 28 s on 16 vCPUs (Intel Xeon).", "Together these used 63 vCPU-minutes."]}}